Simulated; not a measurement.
{"formula": "Na3Li2SbO5", "space_group": "C2/m", "property": "Mössbauer parameters", "of": {"nucleus": "121Sb"}, "method": {"name": "r²SCAN", "program": "dft", "known_error": "In our tests its isomer shifts missed 16 measured ones by 0.5 mm/s on average, and its quadrupole couplings missed 83 measured ones of various elements, three of them Sb's, by 10% in the median."}, "notes": ["The parameters are for atoms at rest. Velocities are for the γ ray of 37.13 keV. The coupling is eQVzz, for the ground level's tabulated quadrupole moment Q of −543 mb (Stone, IAEA, INDC(NDS)-0833, 2021).", "The isomer shift is against InSb, from the density at the nucleus by a straight line that is fitted to the measured shifts of 16 sites. In our tests that line put InSb itself at +0.47 mm/s, and not at zero. How well it ranks similar crystals hasn't been tested.", "Spin–orbit coupling is left out, which can move the gradients at and beside Sb. In our tests it moved some heavy elements' by next to nothing, and Bi's in Bi₂Se₃ by over half.", "The remaining notes are on the crystal's structure and ground state.", "The gap in r²SCAN is typically 20 to 30% too narrow, by our tests."], "values": {"sites": {"Sb": {"isomer_shift_mm_per_s": 7.45, "quadrupole_coupling_mm_per_s": -10.11, "Vzz_1e21_V_per_m2": 23.1, "asymmetry": 0.07, "Vzz_axis": "along b (towards a neighbouring O)"}}}, "structure": {"cell": {"a": 10.134, "b": 4.226, "c": 6.348, "beta": 107.93}, "sites": [["Na", "2a", 0, 0, 0], ["Na", "4i", 0.2996, 0, 0.1646], ["Li", "4i", 0.3086, 0, 0.6125], ["Sb", "2c", 0, 0, 0.5], ["O", "2d", 0, 0.5, 0.5], ["O", "4i", 0.1447, 0, 0.3517], ["O", "4i", 0.1484, 0, 0.7898]], "relaxed_in": "r²SCAN", "starting_structure": "a calculated one, made by putting other elements into a structure from the Materials Project or the Crystallography Open Database and relaxing it with the learned potential PET-OMat"}, "ground_state": {"method": "r²SCAN", "program": "dft", "energy_above_hull_meV_per_atom": 49, "magnetic_order": "none"}, "notes_on_the_results": {"notes": ["By Löwdin's projections, Sb's valence shell holds 1.01 s and 1.86 p electrons, of which the p orbital along the axis of Vzz holds 0.61 electrons, and the two across it 0.62 each on average. These counts move charge from anions to cations, so they compare only between sites with like neighbours, and to about 0.03 electron. In our tests an imbalance of under 0.2 electron followed the gradient poorly. In a few test crystals an s electron was worth about −19 mm/s of shift, and a p electron +1."]}, "run_times": {"this_property": ["r²SCAN single point with electric field gradients (11 atoms, 288 k-points): 23 s on 4 vCPUs (Intel Xeon).", "r²SCAN single point (11 atoms, 288 k-points): 31 s on 4 vCPUs (Intel Xeon).", "Together these used 3.6 vCPU-minutes."]}}